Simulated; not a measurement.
{"formula": "Ca2Cu(C9H3O6)2·2H2O", "space_group": "P-1", "property": "a calculation that gave no result", "of": {"calculation": "magnetocrystalline anisotropy", "settings": {"functional": "r2SCAN", "self-consistent": false}}, "method": {"name": "magnetocrystalline anisotropy, for the crystal as relaxed in r²SCAN+rVV10", "program": "dft"}, "notes": ["The remaining notes are on the crystal's structure and ground state.", "r²SCAN binds monovalent Cu in oxides too weakly against divalent Cu and the metal, by about 0.1 eV for each Cu atom in our test against measurement. So it makes Cu₂O unstable against CuO and Cu, though the real one is stable.", "Without a U, the gap in r²SCAN+rVV10 of a compound with moments on an open d shell can be several times too narrow.", "r²SCAN+rVV10 can choose the wrong magnetic order, or give one to a crystal that really has none."], "caution": "The crystal's structure or ground state is in some doubt; see the notes after the results.", "structure": {"cell": {"a": 6.497, "b": 8.729, "c": 8.873, "alpha": 103.27, "beta": 110.47, "gamma": 92.68}, "sites": [["Ca", "2i", 0.3641, 0.206, 0.4122], ["Cu", "1a", 0, 0, 0], ["H", "2i", 0.0682, 1.0076, 0.6852], ["H", "2i", 0.1077, 0.8347, 0.6096], ["H", "2i", 0.1664, 0.3267, 0.7251], ["H", "2i", 0.3055, 0.5807, 0.2312], ["H", "2i", 0.3355, 0.8329, 0.8753], ["C", "2i", 0.1845, 0.292, 0.0309], ["C", "2i", 0.2099, 0.4377, 0.8212], ["C", "2i", 0.229, 0.4388, 0.9823], ["C", "2i", 0.2524, 0.5792, 0.7827], ["C", "2i", 0.268, 0.5722, 0.6169], ["C", "2i", 0.2904, 0.5817, 0.1058], ["C", "2i", 0.3019, 0.7226, 0.9043], ["C", "2i", 0.3219, 0.7235, 0.0662], ["C", "2i", 0.3754, 0.8746, 0.1978], ["O", "2i", 0.0057, 0.0993, 0.3738], ["O", "2i", 0.1084, 0.161, 0.9157], ["O", "2i", 0.2151, 0.3035, 0.1795], ["O", "2i", 0.2709, 0.4392, 0.5287], ["O", "2i", 0.301, 0.9988, 0.1558], ["O", "2i", 0.2884, 0.7025, 0.578], ["O", "2i", 0.4905, 0.8829, 0.3459]], "relaxed_in": "r²SCAN+rVV10", "starting_structure": "a measured one from the Crystallography Open Database"}, "ground_state": {"method": "r²SCAN+rVV10", "program": "dft", "energy_above_hull_meV_per_atom": 148, "magnetic_order": "ferromagnetic", "kind_of_order_is_decided_in_this_method": false}, "notes_on_the_results": {"notes": ["The anisotropy is not settled, since second variation couldn't be solved, and self-consistent runs alone aren't made for an order of so low a symmetry. The finest k-mesh has 36 points, with a smearing of 0.05 eV.", "The remaining notes are on the crystal's structure and ground state.", "The magnetic order is undecided, since the lowest states are too close to rank with confidence."]}, "run_times": {"this_calculation": ["r²SCAN single point with force-theorem magnetic anisotropy, stopped by an error (45 atoms, 36 k-points, spin-polarised): 1.7 min on 16 vCPUs (AMD EPYC).", "r²SCAN single point (45 atoms, 36 k-points, spin-polarised): 51 s on 16 vCPUs (AMD EPYC).", "pymatgen, Ewald sums of magnetic dipoles: 1 s on 4 vCPUs (AMD EPYC).", "Together these used 40 vCPU-minutes."]}}